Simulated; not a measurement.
{"formula": "ZnAl4S7", "space_group": "Pmn2_1", "property": "refractive index and optical absorption", "method": {"name": "r²SCAN+rVV10 by independent particles, moved to HSE06's gap, without excitons, local fields, phonons or spin–orbit coupling", "program": "dft", "known_error": "In our tests on 54 crystals with direct gaps over 1.2 eV, it missed the refractive index measured below the gap by 3% on average, while Abbe numbers were about a quarter too high, and absorption near the edge was often only half the measured."}, "notes": ["Coordinates of k are in the reciprocal axes of the conventional cell.", "The remaining notes are on the crystal's structure and ground state.", "The gap in r²SCAN+rVV10 is typically 20 to 30% too narrow, by our tests."], "structure": {"cell": {"a": 14.886, "b": 6.386, "c": 6.079}, "sites": [["Zn", "2a", 0, 0.2528, 0], ["Al", "4b", 0.1247, 0.3486, 0.4617], ["Al", "4b", 0.2431, 0.8255, 0.4611], ["S", "2a", 0, 0.166, 0.3577], ["S", "4b", 0.1219, 0.6708, 0.3404], ["S", "4b", 0.1299, 0.3292, 0.8344], ["S", "4b", 0.2473, 0.1646, 0.3388]], "relaxed_in": "r²SCAN+rVV10", "starting_structure": "a calculated one from the Materials Project"}, "values": {"refractive_index_at_long_wavelengths": 2.06, "electronic_permittivity": 4.23, "refractive_index_at_589_nm": 2.12, "refractive_index_at_589_nm_by_polarisation": {"along a": 2.15, "along b": 2.08, "along c": 2.14}, "birefringence_at_long_wavelengths": 0.066, "birefringence_at_589_nm": 0.075, "abbe_number": 24, "onset_of_direct_absorption_at_1_per_μm_eV": 4.49, "onset_above_band_gap_eV": 0.31, "onset_of_direct_absorption_at_10_per_μm_eV": 4.79, "direct_absorption_at_589_nm_per_μm": 0, "efficiency_of_an_ideal_solar_cell_0.5_μm_thick_by_direct_absorption_percent": 0.0}, "ground_state": {"method": "r²SCAN+rVV10", "program": "dft", "energy_above_hull_meV_per_atom": 102, "magnetic_order": "none"}, "notes_on_the_results": {"notes": ["Every transition is moved up by 0.70 eV, which makes the least direct gap 4.30 eV, as in HSE06. The band gap in HSE06 is 4.19 eV, and without phonons nothing is absorbed between the two.", "The transition across r²SCAN+rVV10's least direct gap, at a point near k = (0, 0.48, 0.36), is weak: its Kane energy 2|p|²/m is 0.09 eV, as a mean over polarisations (0.28 along a, 0.00 along b and 0.00 along c). That is summed over the 2 transitions within about 0.03 eV of the lowest. The first transition at that point whose mean Kane energy is 1 eV or more lies 0.71 eV higher.", "Some polarisation reaches 1 per μm at 4.44 eV, and at 4.62 eV all of them do, a spread of 0.18 eV. By axis, it is first reached at 4.44 eV along a, 4.62 eV along b and 4.60 eV along c.", "Up to 11 eV, the mean ε₂, smoothed, has a peak of 8.0 at 7.9 eV.", "The onsets share the error of HSE06's gap. In our tests on crystals other than halides to which it gave 4 to 6 eV, HSE06 missed 14 measured band gaps by 0.4 eV on average, nearly always too narrow, and 28 edges of absorption by as much, either way."]}, "run_times": {"this_property": ["HSE06 single point with band energies (24 atoms, 12 k-points, bands at 11 k-points): 62 s on 16 vCPUs (AMD EPYC).", "r²SCAN+rVV10 single point with independent-particle optics, 2 runs (24 atoms, 32 k-points): 75 s (1 k-point for the optics, 54 empty bands) and 13 min (106 empty bands) on 4 vCPUs (AMD EPYC).", "Together these used 72 vCPU-minutes."]}}